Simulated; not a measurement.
{"formula": "Ba3Pd", "space_group": "Imm2", "property": "electric field gradients and quadrupole couplings", "method": {"name": "r²SCAN+rVV10", "program": "our DFT code", "known_error": "In our tests on 74 crystals, 83 quadrupole couplings of various elements lay typically 10% from the measured ones, and within 25% four times in five, though small ones can be far off."}, "notes": ["The gradients are for atoms at rest. Vzz is the tensor's principal value of largest size. A coupling is the size of eQVzz/h, for the isotope's tabulated quadrupole moment Q (Stone, IAEA, INDC(NDS)-0833, 2021). A site's number counts its element's sites in the structure's order.", "The gradient at Pd is what is left of large parts that cancel. In our repeats of gradients over 0.3 × 10²¹ V/m² that passed our other checks, our DFT code's and VASP's sizes differed by over a quarter at 3 of 36 sites of Pd and 12 of 55 of Pt."], "caution": "Some of these results are doubtful; see the notes after them.", "structure": {"cell": {"a": 4.174, "b": 12.181, "c": 7.47}, "sites": [["Ba", "2a", 0, 0, 0], ["Ba", "4d", 0, 0.169, 0.4877], ["Pd", "2b", 0, 0.5, 0.8155]], "relaxed_in": "r²SCAN+rVV10", "starting_structure": "a calculated one from the Alexandria database"}, "values": {"sites": {"Ba1": {"Vzz_1e21_V_per_m2": 5.13, "asymmetry": 0.95, "Vzz_axis": "along b", "isotope": "137Ba", "quadrupole_coupling_size_MHz": 29.3, "highest_NQR_line_MHz": 16.7}, "Ba2": {"Vzz_1e21_V_per_m2": 3.44, "asymmetry": 0.42, "Vzz_axis": "at 80° to its shortest bond (to Pd)", "isotope": "137Ba", "quadrupole_coupling_size_MHz": 19.6, "highest_NQR_line_MHz": 10.1}, "Pd": {"Vzz_1e21_V_per_m2": 7.37, "asymmetry": 0.19, "isotope": "105Pd", "quadrupole_coupling_size_MHz": 118, "highest_NQR_line_MHz": 35.1}}}, "ground_state": {"method": "r²SCAN+rVV10", "program": "our DFT code", "energy_above_hull_meV_per_atom": 81, "magnetic_order": "none"}, "notes_on_the_results": {"notes": ["At Pd, a coarser mesh of k-points may change the gradient by up to a quarter, or by 0.04 × 10²¹ V/m² where it is small.", "Where the asymmetry is near 1, Vzz's sign and axis say little.", "The remaining notes are on the crystal's structure and ground state.", "Another structure of this formula, one built by analogy with a form of Ca₃Pd, in space group Pnma, lies 53 meV per atom below the crystal."]}, "run_times": {"this_property": ["Our DFT code, r²SCAN+rVV10 single point with electric field gradients, 2 runs (4 atoms): 26 s (2,400 k-points) and 66 s (5,400 k-points) on 16 vCPUs (Intel Xeon)."]}}